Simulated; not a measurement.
{"material": "amorphous Nb₄₃Ta₃₀Ti₂₇ oxide", "nominal_atomic_percent": {"Nb": 12.78, "O": 70.28, "Ta": 8.92, "Ti": 8.02}, "how_its_cells_were_made": "The learned potential PET-MAD-S 1.6 cooled 6 melts of about 101 atoms (starting temperature 3900 to 4500 K) at 87 to 99 K/ps, with its pressure corrected to DFT's, to 45% of their starting temperature, and then to 300 K in a few ps. VASP, in r²SCAN+rVV10 without spin, then relaxed each glass's atoms and volume at 0 K. Springs kept the hot anions from pairing. So fast a quench leaves more disorder than a real glass has, and the composition may really crystallise or unmix.", "cells": 6, "density": {"method": "The volume that VASP's r²SCAN+rVV10 gave after the learned potential's quench.", "known_error": "It was 4% from the measured density (root mean square) in 45 oxide glasses and dense films.", "g_per_cm3": 5.18}, "thermal_conductivity": {"method": "Calculated by the harmonic theory of Allen and Feldman, in r²SCAN+rVV10 without spin, by our plane-wave PAW DFT code. That relaxed each cell's atoms again at its volume, to 0.003 eV/Å, and found its force constants by perturbation theory, at 500 eV and Γ. They were interpolated to 4×4×4 wavevectors, with the long-ranged forces of the Born charges. A mode's diffusivity sums its couplings to the others by the heat flux, and we gave that sum's delta function a Gaussian's standard deviation of 1.1 meV, which is four spacings of the lower half of the modes. The modes have Bose–Einstein statistics, and the structure is frozen at every temperature. Anharmonicity, the long free paths of sound waves, any electrons' heat and a film's interfaces are left out.", "known_error": "It usually reads low, and it failed its check on films. For about 55 bulk oxide glasses at room temperature, it gave a median 0.8 of the measured value, and 0.65 to 1.1 for eight in ten. About a quarter of those were measured as diffusivities, which we multiplied by our own heat capacities. For 19 oxide and nitride films the median was 0.8 too, but that range was 0.5 to 1.6, and it predicted the changes between one laboratory's films no better than assuming none. In–Zn and In–Ga–Zn oxides read 0.45 to 0.75, and no oxide of Hf or Zr could be checked. Other temperatures are nearly unchecked, and the cold values can be much lower still, as Si₃N₄'s was at 100 K.", "numerical_tests": "In tests on three to fourteen oxide cells each, other k-points, a higher cutoff or HSE06 moved the value at 300 K by under 2%. Twice the atoms moved Al₂O₃'s by 2%, and SiO₂'s by −1 ± 8%. VASP's force constants, with our own sum, agreed within 3% in two cells.", "cautions": ["Some of these results are doubtful; see the notes after them."], "at_300_k_w_per_m_k": 0.763, "its_standard_error_over_the_cells": 0.02, "by_cell_at_300_k_w_per_m_k": {"1": 0.833, "2": 0.724, "3": 0.712, "4": 0.801, "5": 0.753, "6": 0.753}, "thermal_diffusivity_at_300_k_mm2_per_s": 0.346, "by_temperature_w_per_m_k": {"100 K": 0.387, "150 K": 0.531, "200 K": 0.634, "250 K": 0.708, "300 K": 0.763, "400 K": 0.834, "500 K": 0.875, "600 K": 0.9}, "notes_on_the_results": {"cautions": ["In cells 3, 4 and 5, some interpolated modes away from Γ are imaginary, and are left out.", "In cell 3, halving or doubling the Gaussian changes the value at 100 K by 10%."]}}, "minimum_thermal_conductivity": {"method": "Cahill and Pohl's formula, for comparison, with the speeds of sound from Voigt's averages of VASP's r²SCAN+rVV10 elastic constants. For those a learned potential proposed how the ions follow a strain.", "known_error": "For about 75 oxides and nitrides, the value at 300 K was a median 1.0 times the measured one, and 0.7 to 1.6 for eight in ten. Such cells' Young's moduli average about a fifth under the measured ones, so the speeds are probably a tenth low.", "longitudinal_and_transverse_speeds_km_per_s": [4.49, 2.46], "at_300_k_w_per_m_k": 0.83, "at_high_temperature_w_per_m_k": 0.91}, "thermodynamics": {"method": "Our harmonic sums over the same r²SCAN+rVV10 modes of our DFT code, at constant volume.", "known_error": "They weren't checked against measurements. They leave out anharmonicity, expansion, the glass transition and the configurational entropy.", "heat_capacity_j_per_g_k": {"100 K": 0.174, "150 K": 0.263, "200 K": 0.333, "250 K": 0.386, "300 K": 0.425, "400 K": 0.477, "500 K": 0.508, "600 K": 0.527}, "vibrational_entropy_at_300_k_j_per_k_and_mole_of_atoms": 19.3, "zero_point_energy_mev_per_atom": 72.4}, "vibrations": {"method": "Our sums over the same harmonic r²SCAN+rVV10 modes and Allen–Feldman diffusivities of our DFT code, with the cells pooled. A participation ratio is 1 where all atoms share a mode's energy equally.", "known_error": "They weren't checked against measurements. In four cells of various glasses, VASP's wavenumbers agreed within about 5 cm⁻¹ (root mean square). So small a cell describes the lowest band poorly, and overstates a localised mode's participation ratio.", "columns": ["per cent of the modes", "their mean diffusivity in mm²/s", "per cent of the conductivity at 300 K", "their mean participation ratio at Γ", "per cent of the infrared intensity at Γ, by the Born charges of every cell"], "by_wavenumber_per_cm": {"0 to 50": [2.2, 0.825, 7.2, 0.23, 0.1], "50 to 100": [6.9, 0.525, 14.1, 0.27, 0.7], "100 to 150": [8.0, 0.423, 12.9, 0.37, 1.4], "150 to 200": [8.6, 0.368, 11.8, 0.44, 3.2], "200 to 250": [9.0, 0.355, 11.4, 0.44, 5.1], "250 to 300": [8.5, 0.337, 9.8, 0.43, 7.8], "300 to 350": [7.2, 0.302, 7.0, 0.42, 7.0], "350 to 400": [6.8, 0.277, 5.7, 0.38, 6.2], "400 to 450": [6.4, 0.233, 4.2, 0.33, 6.0], "450 to 500": [6.3, 0.224, 3.7, 0.31, 8.9], "500 to 550": [5.2, 0.214, 2.6, 0.26, 9.6], "550 to 600": [4.1, 0.239, 2.1, 0.24, 10.6], "600 to 650": [4.8, 0.237, 2.2, 0.26, 12.1], "650 to 700": [4.2, 0.223, 1.6, 0.23, 9.4], "700 to 750": [1.9, 0.171, 0.5, 0.18, 4.4], "750 to 800": [1.4, 0.25, 0.5, 0.23, 2.1], "800 to 850": [2.0, 0.369, 0.9, 0.27, 2.0], "850 to 900": [2.4, 0.338, 0.9, 0.21, 1.5], "900 to 950": [2.5, 0.259, 0.6, 0.18, 1.0], "950 to 1000": [1.5, 0.123, 0.2, 0.1, 0.6]}}, "dielectric_response": {"method": "Perturbation theory in r²SCAN+rVV10 by our DFT code, on a shifted 2×2×2 mesh, with the ions' part from the harmonic modes at Γ. One soft mode can dominate that part in a cell, so these are medians over every cell.", "known_error": "These weren't themselves checked against measurements. In 356 oxide cells both constants were a median 2% above those of a method in VASP, whose static constant erred by about 25% against measured oxides. That one was 1.6 to 1.8 times too high for five of nine films with much La or Zr, and only 0.4 to 0.6 of the four highest measured constants, those of Nb₂O₅, SrTa₂O₆, LaLuO₃ and a bismuth borate.", "electronic_dielectric_constant": 4.62, "static_dielectric_constant": 25.1, "mean_born_charges_e": {"Nb": 6.18, "O": -2.52, "Ta": 6.51, "Ti": 5.13}}, "run_times": ["r²SCAN+rVV10 relaxation, perturbation theory with a field and Allen–Feldman sums in our DFT code, 6 runs (101 atoms): 546 to 696 s each on 16 vCPUs (AMD EPYC)."]}